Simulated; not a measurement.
{"formula": "KPb2Cl5", "space_group": "P2_1/c", "property": "the electronic and static permittivities, Born charges and optical vibrations at Γ", "method": {"name": "the dielectric response, starting from the crystal as relaxed in r²SCAN+D4", "program": "our DFT code", "run_in": "r²SCAN+D4", "as_run": ["Our DFT code calculated the response to a field by perturbation theory in r²SCAN, and the vibrations at Γ from displacements in r²SCAN+D4, for the relaxed crystal."], "by_quantity": ["birefringence: r²SCAN, of the electrons alone, at long wavelengths; in size", "electronic permittivity: r²SCAN", "refractive index: r²SCAN, of the electrons alone, at long wavelengths"], "in_general": "Perturbation theory gives the electronic permittivity and, except in most magnets, the Born charges. Where it can't take the ground state's functional, another stands in. Harmonic vibrations give the ions' part. Against measurements, r²SCAN's electronic permittivity was typically 5% off (HSE06's 2%), at worst 31% high or 66% low, and the top frequency 3%. Across 120 crystals, r²SCAN's static permittivity was typically 4% off below 20, and 21% above. Our DFT code gives the electrons' response and force constants. A repeat uses VASP. Our own scripts take slopes where runs give only forces or Berry phases, impose symmetry and sum rules, find the modes, and apply Gonze and Lee's formulas."}, "notes": ["Our DFT code calculated the response to a field by perturbation theory in r²SCAN, and the vibrations at Γ from displacements in r²SCAN+D4, for the relaxed crystal."], "values": {"electronic_permittivity": "3.89 (in r²SCAN)", "static_permittivity": 21.1, "refractive_index": "1.972 (in r²SCAN)", "birefringence": "0.041 (in r²SCAN)", "lowest_optical_vibration_at_Γ_in_cm⁻¹": 30, "highest_vibration_at_Γ_without_the_longitudinal_shift_in_cm⁻¹": 218, "highest_vibration_at_Γ_with_the_longitudinal_shift_in_cm⁻¹": 229}, "structure": {"cell": {"a": 8.833, "b": 7.927, "c": 12.49, "beta": 89.99}, "sites": [["K", "4e", 0.0093, 0.0493, 0.3296], ["Pb", "4e", 0.2447, 0.5678, 0.4937], ["Pb", "4e", 0.5085, 0.0069, 0.3248], ["Cl", "4e", 0.0414, 0.1774, 0.0841], ["Cl", "4e", 0.2643, 0.6894, 0.7211], ["Cl", "4e", 0.269, 0.1549, 0.8117], ["Cl", "4e", 0.276, 0.5396, 0.9985], ["Cl", "4e", 0.4575, 0.1657, 0.0989]], "relaxed_in": "r²SCAN+D4", "starting_structure": "a measured one from the Crystallography Open Database"}, "notes_on_the_results": {"notes": ["Electronic permittivity ε∞, with the ions held: 3.87 along b, and from 3.82 to 3.98 in the plane of a and c, with a mean of 3.89. Well below the gap and above the vibrations, the mean gives a refractive index of 1.972, and the birefringence is 0.041.", "Born charges in e, as means over directions, with their range over an element's sites: K +1.33, Pb +3.31 to +3.43, Cl −1.78 to −1.53.", "Static permittivity, with the ions free and the cell held: 22.5 along b, and from 15.5 to 25.4 in the plane of a and c, with a mean of 21.1. Of the 17.3 that the ions add to the mean, 2.48 comes from the vibration at 78 cm⁻¹ (kinetic energy 63% Cl and 30% K), 2.16 from that at 45 cm⁻¹ (52% Pb, 31% Cl and 18% K) and 1.98 from that at 74 cm⁻¹ (45% Pb, 43% Cl and 12% K). The lowest vibration that adds 0.1 or more is at 36 cm⁻¹ (95% Pb), and adds 0.23. The polar vibrations' mean frequency, weighted by what each adds and taken over inverse squares, is 68 cm⁻¹.", "Optical vibrations at Γ, without the longitudinal shift, run from 30 to 218 cm⁻¹, and number 93. The lowest one's kinetic energy is 94% Pb, and the highest one's 99% Cl. With the field that a long polar wave brings, the highest frequency in any direction is 229 cm⁻¹, and that vibration's kinetic energy is 88% Cl."]}, "run_times": {"this_calculation": ["Our DFT code, r²SCAN+D4 finite-difference Γ-point phonons with their ground state (32 atoms, 12 k-points): 18 min on 16 vCPUs (AMD EPYC).", "Our DFT code, r²SCAN DFPT permittivity and Born charges with their ground state (32 atoms, 12 k-points, 192-point k-mesh for the field's response in a reduced basis): 15 min on 16 vCPUs (Intel Xeon).", "Together these used 8.9 vCPU-hours."]}}